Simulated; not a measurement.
{"material": "amorphous SiO₂/largely crystalline HfO₂ with an oxide layer of 50% Gd and 50% Sm", "family": "dipole layers between amorphous silica and largely crystalline hafnia", "design": {"dopant": "Sm", "codopant": "Gd", "share": 50}, "added_cations_1e14_per_cm2": {"Gd": 3.63, "Sm": 3.63}, "method": "Learned potentials made this structure. NEP89 quenched the two films, and PET-MAD relaxed them, and then, with every mass set to 25 u, melted the middle of the stack at 5000 K, held it at 3200 K for 4.5 ps, cooled it to 1400 K in 9 ps and then to 100 K, and relaxed it. r²SCAN in VASP at 420 eV (PAW, Γ point, dipole correction) then relaxed it for up to 12 steps, towards 0.12 eV/Å. Atoms tagged 0 stayed where the potentials put them, and those tagged 2 moved as one body. A threshold shift is the vacuum step of a blank, which is the same stack with a layer of HfO₂, less this stack's. The learned potential is poor for open 4f shells, so it melted Y in place of Gd, and only the DFT relaxation tells the two apart. There Gd is trivalent, with its 4f electrons held in the core, so their levels are left out of the gap. The learned potential is poor for open 4f shells, so it melted Y in place of Sm, and only the DFT relaxation tells the two apart. There Sm is trivalent, with its 4f electrons held in the core, so their levels are left out of the gap. Our DFT code has no PAW file of Eu, Gd or Yb with 4f in the core, so VASP calculated these cells. The undoped ones are our DFT code's.", "check_against_measurements": "This method missed its check: for six elements, differences between mean shifts were 0.32 V off, where 0.25 was allowed and predicting no change gives 0.44. That supports a large change's direction, and not its size. The other quantities are unchecked. Measured with Gd alone, in other stacks: about −0.35 V from a cap of unknown dose, though +0.11 V without the gate's silicon overlayer (Caraveo-Frescas et al., Applied Physics Letters, 2012). No measured shift was compared for Sm.", "limits": "There is no silicon channel, gate metal or fixed charge, and the layer was put at the interface by hand. The potentials have no explicit long-range electrostatics. PET-MAD's energies favour large dipoles more than r²SCAN's do, so it probably exaggerates differences between layers. The slab's free faces can set its gap. The melt's height is fixed by an assumed volume for each oxide, which the added thickness mostly repeats.", "note": "This is one small glass. Its step scatters from glass to glass by 0.6 to 1.2 V, depending on the layer, so only the mean of many is a prediction. A state's shares are of its weight inside VASP's PAW spheres, and another division would give other shares.", "caution": "Some of these results are doubtful; see the notes after them.", "zero_of_the_shifts": "The blank only adds HfO₂ to HfO₂, which should shift nothing, yet its vacuum step lies 0.26 ± 0.05 V from that of the stack with no layer, for an unknown cause. So the zero of these shifts is unsure by about that much, and those from the blank were mostly more negative than the measured ones.", "threshold_shift_of_all_cells_V": {"mean": -0.564, "standard_error": 0.083, "cells": 127, "mean_from_the_stack_with_no_layer": -0.296}, "r2SCAN": {"vacuum_step_hafnia_less_silica_eV": -0.378, "slab_gap_eV": 4.235, "highest_filled_state_shares": {"Si": 0.0, "O": 0.91, "Hf": 0.03, "Gd": 0.04, "Sm": 0.01}, "lowest_empty_state_shares": {"Si": 0.35, "O": 0.49, "Hf": 0.03, "Gd": 0.1, "Sm": 0.02}, "threshold_shift_V": -0.863, "largest_force_left_eV_per_angstrom": 0.619, "dopants": {"Gd": {"effective_coordination_number": 4.53, "oxygen_bond_angstrom": 2.223, "share_of_its_oxygens_on_Si": 0.4, "share_of_its_oxygens_on_Hf": 0.53}, "Sm": {"effective_coordination_number": 5.89, "oxygen_bond_angstrom": 2.373, "share_of_its_oxygens_on_Si": 0.35, "share_of_its_oxygens_on_Hf": 0.53}}, "Si_O_Si_bridges": 43, "oxygens_on_one_Si": 10, "O_O_bonds": 0}, "structure_from_the_learned_potentials": {"cell_angstrom": [10.5, 10.5, 29.0], "elements": "Si Si O O O O Si Si O Si Si Si O O Si O O O O O Si Si Si O Si Si O O Si Si O Si O O O O O Si Si O O O O O O O O O O O Si O Si O O O Si O O O Si O O O O O O O O Si Si O O O O O Hf Hf Hf O O O Hf O O O O O Hf O Hf O Hf O O O O Hf O O Hf O Hf Hf Hf O O Hf Hf O Hf O O O O O Hf O O O O O Hf Hf Hf O Hf O Hf O O O O O O Hf O O O O O Hf O Hf O Gd O Gd O Sm Sm O O Sm Sm O O O O O O Gd O Gd", "tags": "11101110100010000010101010011111000100001110011001001010010111100110010111211111121212222121212112221222111211222212111221212112221111222222112111111111111111111111", "positions_angstrom": [[0.005, 1.613, 13.44], [8.07, 1.138, 9.154], [1.708, 5.612, 9.541], [2.651, 1.291, 7.177], [0.279, 8.164, 13.434], [9.31, 6.893, 15.302], [5.942, 1.292, 12.713], [8.625, 1.405, 6.067], [2.844, 7.087, 11.96], [2.862, 2.906, 7.107], [1.826, 6.92, 8.46], [10.411, 3.842, 6.018], [5.232, 8.185, 11.711], [6.499, 3.457, 7.34], [7.624, 4.631, 7.385], [4.256, 3.054, 6.186], [7.015, 5.874, 6.561], [8.949, 10.359, 5.645], [6.546, 0.01, 11.881], [7.37, 8.236, 5.519], [0.46, 1.421, 10.395], [3.783, 0.12, 7.214], [2.18, 4.02, 9.775], [3.461, 9.398, 6.183], [6.692, 8.859, 11.69], [7.291, 8.768, 8.725], [8.755, 1.414, 7.71], [8.012, 4.78, 14.122], [8.198, 3.613, 13.015], [7.234, 4.009, 10.216], [7.117, 2.403, 13.057], [3.71, 8.394, 12.237], [2.096, 7.242, 5.314], [6.136, 8.044, 7.835], [7.091, 1.838, 5.581], [1.184, 5.495, 13.815], [9.135, 4.276, 6.93], [0.604, 6.722, 5.801], [6.324, 7.329, 6.372], [3.176, 3.6, 8.566], [5.283, 0.86, 14.135], [0.616, 1.197, 11.996], [7.29, 2.429, 9.764], [7.843, 4.937, 8.948], [9.776, 2.42, 5.435], [7.393, 8.298, 10.279], [1.686, 8.277, 9.356], [1.421, 3.504, 6.6], [3.222, 7.095, 7.637], [0.909, 2.968, 9.948], [3.409, 7.758, 6.159], [8.639, 8.682, 7.766], [8.266, 5.644, 15.488], [4.869, 7.239, 5.65], [3.083, 9.585, 11.247], [10.0, 7.893, 5.536], [8.78, 8.806, 6.118], [1.46, 0.387, 9.657], [7.026, 10.352, 8.973], [8.218, 4.273, 11.505], [4.542, 3.696, 11.784], [3.69, 8.868, 13.782], [3.057, 3.95, 11.113], [5.224, 0.85, 6.99], [3.758, 9.966, 8.675], [9.666, 2.986, 13.25], [5.722, 4.31, 10.778], [0.204, 5.249, 5.181], [0.657, 6.54, 7.418], [2.532, 9.675, 9.741], [5.748, 2.313, 6.468], [9.415, 1.005, 10.086], [7.206, 9.398, 16.197], [3.138, 2.386, 15.997], [8.133, 2.454, 23.814], [1.367, 4.083, 18.076], [7.558, 5.903, 18.214], [5.046, 4.263, 19.699], [5.022, 7.789, 19.659], [4.045, 9.649, 19.357], [3.961, 2.482, 19.898], [2.883, 5.959, 23.808], [0.062, 7.825, 19.66], [0.075, 2.457, 23.757], [8.001, 2.077, 16.474], [8.135, 5.953, 23.809], [2.876, 9.458, 23.811], [0.028, 7.71, 21.8], [9.279, 7.706, 23.387], [1.685, 0.793, 18.064], [6.692, 9.454, 22.286], [1.118, 2.35, 20.239], [9.28, 0.703, 23.389], [2.579, 5.838, 16.134], [7.806, 4.2, 21.997], [7.076, 0.703, 18.47], [9.284, 9.526, 20.014], [4.027, 0.705, 23.387], [5.279, 0.704, 21.802], [7.808, 0.702, 22.001], [2.998, 2.503, 17.971], [5.279, 7.703, 21.8], [4.027, 7.707, 23.384], [4.029, 4.206, 23.388], [0.156, 0.561, 19.566], [6.566, 2.551, 20.14], [9.718, 2.218, 18.637], [1.443, 5.959, 22.281], [7.923, 9.331, 18.475], [6.436, 6.003, 20.08], [6.693, 5.953, 22.286], [7.807, 7.705, 21.999], [5.279, 4.204, 21.804], [0.03, 0.705, 21.801], [1.357, 9.411, 20.006], [0.076, 5.958, 23.754], [2.556, 5.877, 18.188], [1.234, 1.906, 14.455], [3.844, 6.05, 19.865], [2.557, 7.709, 21.992], [2.558, 0.708, 21.995], [6.479, 9.394, 20.158], [6.692, 2.451, 22.287], [7.763, 2.77, 18.374], [1.44, 9.458, 22.282], [3.879, 4.34, 18.019], [5.3, 0.802, 19.646], [0.071, 9.458, 23.756], [1.444, 2.457, 22.284], [2.882, 2.458, 23.812], [8.95, 7.392, 18.568], [6.421, 7.779, 18.165], [0.969, 5.935, 20.01], [6.378, 4.223, 18.118], [5.318, 9.454, 23.754], [9.28, 4.202, 23.384], [5.324, 2.454, 23.76], [5.325, 5.958, 23.76], [8.128, 9.454, 23.819], [2.558, 4.207, 21.997], [3.871, 7.576, 17.803], [0.109, 4.006, 19.629], [0.03, 4.203, 21.798], [2.607, 9.335, 17.762], [4.808, 1.526, 17.813], [6.145, 0.859, 16.202], [4.213, 9.864, 16.447], [5.419, 7.988, 16.152], [4.829, 2.07, 11.809], [1.056, 7.219, 15.312], [10.101, 1.354, 16.422], [6.87, 6.296, 16.072], [1.292, 7.649, 17.985], [2.692, 4.149, 14.668], [3.03, 0.248, 14.768], [7.583, 8.338, 12.906], [8.738, 4.824, 16.805], [9.603, 0.537, 14.286], [1.67, 9.413, 15.94], [9.666, 10.211, 17.674], [4.363, 4.214, 13.286], [8.902, 8.9, 14.373], [8.712, 4.502, 19.32], [0.848, 6.624, 12.099]]}, "structure_after_r2SCAN": {"cell_angstrom": [10.5, 10.5, 29.0], "elements": "Si Si O O O O Si Si O Si Si Si O O Si O O O O O Si Si Si O Si Si O O Si Si O Si O O O O O Si Si O O O O O O O O O O O Si O Si O O O Si O O O Si O O O O O O O O Si Si O O O O O Hf Hf Hf O O O Hf O O O O O Hf O Hf O Hf O O O O Hf O O Hf O Hf Hf Hf O O Hf Hf O Hf O O O O O Hf O O O O O Hf Hf Hf O Hf O Hf O O O O O O Hf O O O O O Hf O Hf O Gd O Gd O Sm Sm O O Sm Sm O O O O O O Gd O Gd", "tags": "11101110100010000010101010011111000100001110011001001010010111100110010111211111121212222121212112221222111211222212111221212112221111222222112111111111111111111111", "positions_angstrom": [[0.352, 1.662, 13.221], [8.08, 1.129, 9.16], [1.733, 5.588, 9.524], [2.651, 1.291, 7.177], [0.534, 8.213, 13.071], [9.808, 7.011, 15.06], [6.266, 1.335, 12.57], [8.625, 1.405, 6.067], [3.046, 6.996, 11.59], [2.862, 2.906, 7.107], [1.826, 6.92, 8.46], [10.411, 3.842, 6.018], [5.268, 8.465, 11.676], [6.499, 3.457, 7.34], [7.624, 4.631, 7.385], [4.256, 3.054, 6.186], [7.015, 5.874, 6.561], [8.949, 10.359, 5.645], [6.894, 0.091, 11.708], [7.37, 8.236, 5.519], [0.505, 1.394, 10.276], [3.783, 0.12, 7.214], [2.218, 4.0, 9.789], [3.461, 9.398, 6.183], [6.801, 8.919, 11.665], [7.291, 8.768, 8.725], [8.755, 1.414, 7.71], [8.517, 4.802, 13.962], [8.511, 3.637, 12.856], [7.278, 4.011, 10.183], [7.403, 2.45, 12.989], [3.694, 8.369, 12.084], [2.096, 7.242, 5.314], [6.136, 8.044, 7.835], [7.091, 1.838, 5.581], [1.502, 5.56, 13.752], [9.135, 4.276, 6.93], [0.604, 6.722, 5.801], [6.324, 7.329, 6.372], [3.176, 3.6, 8.566], [5.705, 0.786, 13.981], [0.841, 1.048, 11.811], [7.314, 2.427, 9.756], [7.843, 4.937, 8.948], [9.776, 2.42, 5.435], [7.455, 8.28, 10.266], [1.648, 8.284, 9.306], [1.421, 3.504, 6.6], [3.222, 7.095, 7.637], [0.936, 2.968, 9.916], [3.409, 7.758, 6.159], [8.639, 8.682, 7.766], [8.87, 5.697, 15.29], [4.869, 7.239, 5.65], [3.002, 9.605, 11.199], [10.0, 7.893, 5.536], [8.78, 8.806, 6.118], [1.433, 0.378, 9.438], [7.026, 10.352, 8.973], [8.32, 4.329, 11.393], [4.664, 3.672, 11.719], [3.492, 8.677, 13.67], [3.134, 3.892, 11.107], [5.224, 0.85, 6.99], [3.758, 9.966, 8.675], [9.976, 2.974, 12.86], [5.764, 4.329, 10.68], [0.204, 5.249, 5.181], [0.657, 6.54, 7.418], [2.488, 9.679, 9.682], [5.748, 2.313, 6.468], [9.438, 1.007, 10.067], [7.778, 9.468, 15.982], [3.22, 2.287, 16.015], [8.89, 2.527, 23.531], [1.978, 4.205, 17.794], [8.246, 5.975, 17.985], [5.754, 4.338, 19.438], [5.716, 7.852, 19.426], [4.733, 9.716, 19.138], [4.707, 2.552, 19.723], [3.64, 6.032, 23.525], [0.732, 7.9, 19.403], [0.832, 2.53, 23.474], [8.728, 2.131, 16.284], [8.892, 6.026, 23.526], [3.634, 9.531, 23.529], [0.786, 7.782, 21.517], [10.037, 7.779, 23.104], [2.328, 0.779, 18.026], [7.45, 9.527, 22.004], [1.959, 2.487, 19.92], [10.038, 0.776, 23.106], [3.232, 6.068, 15.942], [8.563, 4.274, 21.714], [7.684, 0.766, 18.191], [9.944, 9.547, 19.848], [4.784, 0.778, 23.104], [6.036, 0.777, 21.519], [8.565, 0.774, 21.718], [3.498, 2.56, 17.992], [6.037, 7.776, 21.517], [4.784, 7.78, 23.101], [4.786, 4.279, 23.106], [0.788, 0.598, 19.395], [7.294, 2.599, 19.875], [10.393, 2.285, 18.544], [2.201, 6.032, 21.998], [8.584, 9.39, 18.296], [7.15, 6.065, 19.822], [7.45, 6.026, 22.003], [8.564, 7.778, 21.716], [6.036, 4.277, 21.521], [0.788, 0.778, 21.518], [2.03, 9.448, 19.801], [0.833, 6.031, 23.471], [3.228, 5.976, 17.99], [1.653, 2.087, 14.078], [4.57, 6.101, 19.63], [3.314, 7.782, 21.71], [3.315, 0.781, 21.713], [7.18, 9.464, 19.902], [7.449, 2.524, 22.004], [8.486, 2.845, 18.136], [2.198, 9.531, 21.999], [4.473, 4.358, 17.825], [5.973, 0.892, 19.382], [0.828, 9.531, 23.474], [2.201, 2.53, 22.001], [3.639, 2.531, 23.53], [9.605, 7.475, 18.325], [7.083, 7.844, 17.936], [1.703, 6.024, 19.726], [7.06, 4.275, 17.878], [6.075, 9.527, 23.472], [10.037, 4.275, 23.102], [6.081, 2.527, 23.478], [6.083, 6.031, 23.477], [8.886, 9.527, 23.537], [3.315, 4.28, 21.714], [4.527, 7.65, 17.655], [0.786, 4.097, 19.381], [0.787, 4.276, 21.516], [3.263, 9.448, 17.596], [5.298, 1.535, 17.569], [6.807, 0.973, 15.999], [4.693, 9.841, 16.175], [6.019, 8.005, 15.939], [5.051, 2.053, 11.74], [1.696, 7.513, 15.057], [11.038, 1.365, 16.247], [7.474, 6.299, 15.913], [1.962, 7.78, 17.733], [2.98, 4.195, 14.695], [3.438, 0.4, 14.52], [7.589, 8.394, 12.95], [9.433, 4.898, 16.574], [10.065, 0.593, 14.154], [2.028, 9.788, 15.847], [10.303, 10.279, 17.585], [4.629, 4.169, 13.225], [9.241, 8.964, 14.15], [9.406, 4.6, 19.063], [1.024, 6.509, 11.971]]}, "notes_on_the_results": {"known_limit": "Where our DFT code holds a lanthanide's 4f shell in the core, it uses pslibrary's PAW files with an added f projector. That projector was set by agreement with VASP, so a repeat in VASP isn't wholly independent. "}, "run_times": ["melt and quench of 2 cells with the learned potential PET-MAD, 64 runs (164 atoms): 3,923 to 6,856 s each on 4 vCPUs (AMD EPYC).", "r²SCAN relaxation in VASP, 127 runs (164 atoms): 1,276 to 7,498 s each on 16 vCPUs (AMD EPYC, Intel Xeon).", "HSE06 single point in VASP, 4 runs (164 atoms): 1,474 to 2,266 s each on 16 vCPUs (AMD EPYC)."]}